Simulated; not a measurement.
{"formula": "Zr2CuN", "space_group": "Cmcm", "property": "relaxed structure and formation energy", "method": {"name": "r²SCAN", "program": "dft", "known_error": "On compounds other than oxides and halides in our tests, it missed measured formation enthalpies by 0.06 eV per atom and volumes by 1.6% on average. Its competing phases and elements may have used any of our builds. Put on one zero, their energies agreed within 0.13 meV per atom in nine of ten, but about one magnetic run in fifty ended in another state."}, "notes": ["A learned potential took the relaxation's first steps, and DFT finished it. No distortion of lower symmetry was looked for, except any that an order of spins or orbitals brings, so the crystal may be unstable against one.", "The hull is built from a list of measured and predicted phases of these elements, in the same method. Most of those were relaxed by a learned potential and then loosely by DFT, which in a few left the potential's cell as it was.", "In our tests the cohesive energies of 22 transition metals missed by 0.4 eV per atom on average, and a compound carries its elements' errors in proportion.", "The states at the Fermi level are averaged over about 0.1 eV.", "A label such as Zr1 counts that element's sites, in the structure's order.", "The formation energy is relative to ω-Zr (lower in r²SCAN than its usual form), fcc Cu and N₂ molecules.", "Our list of phases has no other structure of this formula, so none was compared."], "structure": {"cell": {"a": 3.247, "b": 16.5, "c": 4.465}, "sites": [["Zr", "4c", 0, 0.0983, 0.25], ["Zr", "4c", 0, 0.2902, 0.25], ["Cu", "4c", 0, 0.46, 0.25], ["N", "4c", 0, 0.6948, 0.25]], "relaxed_in": "r²SCAN", "before_relaxation": {"source": "a calculated one from the Alexandria database", "space_group": "Cmcm", "cell": {"a": 3.264, "b": 16.62, "c": 4.497}, "sites": [["Zr", "4c", 0, 0.0989, 0.25], ["Zr", "4c", 0, 0.2901, 0.25], ["Cu", "4c", 0, 0.4596, 0.25], ["N", "4c", 0, 0.6946, 0.25]]}}, "values": {"formation_energy_eV_per_atom": -1.065, "energy_above_hull_meV_per_atom": 36, "cohesive_energy_eV_per_atom": 6.08, "band_gap_eV": 0.0, "states_at_fermi_level_per_eV_per_atom": 0.34, "unenhanced_sommerfeld_coefficient_mJ_per_K2_per_mol_of_atoms": 0.8, "density_g_per_cm3": 7.22, "volume_Å3_per_atom": 14.95, "magnetic_order": "none", "dimensions_of_bonding": 3, "is_polar": false, "nearest_neighbours_Å": {"Zr–N": 2.25, "Cu–Cu": 2.59}, "neighbours": {"Zr1": "2 N at 2.27 Å (91° apart), 6 Cu (2 at 2.80 and 4 at 2.92 Å) and 7 Zr (1 at 3.17, 2 at 3.25 and 4 at 3.32 Å)", "Zr2": "4 N (2 at 2.25 and 2 at 2.26 Å), 1 Cu at 2.80 Å and 11 Zr at 3.06 to 3.32 Å", "Cu": "4 Cu (2 at 2.59 and 2 at 3.25 Å) and 7 Zr (3 at 2.80 and 4 at 2.92 Å)", "N": "6 Zr (2 at 2.25, 2 at 2.26 and 2 at 2.27 Å) [NZr₆ octahedron, angles 86 to 94°]"}, "lowest_mixture_of_other_formulas": [{"formula": "Zr4CuN2", "space_group": "Cmcm", "share_of_atoms": 0.736, "formation_energy_eV_per_atom": -1.241, "structure_is_from": "Alexandria"}, {"formula": "Zr14Cu51", "space_group": "P-6", "share_of_atoms": 0.185, "formation_energy_eV_per_atom": -0.176, "structure_is_from": "the Materials Project"}, {"formula": "ZrN", "space_group": "P6_3/mmc", "share_of_atoms": 0.08, "formation_energy_eV_per_atom": -1.953, "structure_is_from": "our own calculations"}], "energy_above_that_mixture_meV_per_atom": 36}, "notes_on_the_results": {"notes": ["Through its 2 N, Zr1 shares an edge with 1 Zr, and corners with 8 Zr (Zr–N–Zr 91 to 180°). Through its 4 N, Zr2 shares edges with 5 Zr, and corners with 10 Zr (Zr–N–Zr 92 to 180°). That count leaves out Cu.", "The ZrN in the mixture lies 16 meV per atom below a measured form, which is in space group Fm-3m (COD 1538058).", "The relaxed crystal is itself among the listed phases, one from Alexandria.", "No lower state came from starting with parallel spins."]}, "run_times": {"relaxation_and_ground_state": ["The learned potential PET-MAD, first guess at the structure, which DFT may not use (8 atoms): 12 s on 4 vCPUs (Intel Xeon).", "r²SCAN single point, 5 runs (8 atoms): from 8 s (336 k-points, light settings) to 19 s (720 k-points) on 4 vCPUs (AMD EPYC), summing to 68 s.", "r²SCAN relaxation, 2 runs (8 atoms): 8 s (336 k-points, 5 steps) and 11 s (720 k-points, 4 steps) on 16 vCPUs (AMD EPYC).", "r²SCAN single point with band energies (8 atoms, 384 k-points, bands at 292 k-points): 9 s on 16 vCPUs (AMD EPYC).", "Together these used 13 vCPU-minutes."]}}